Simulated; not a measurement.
{"formula": "CdSiP2", "space_group": "I-42d", "property": "sound speeds, the Debye temperature, and rough estimates of the thermal conductivity", "method": {"name": "Christoffel's equation for sound, starting from the crystal as relaxed in MS2", "program": "VASP 6.6.1", "run_in": "MS2", "by_quantity": ["Debye temperature, longitudinal speed of sound, transverse speed of sound: MS2, from the elastic constants"], "in_general": "The elastic constants, from strained cells in the ground state's own method, give the speeds and the Debye temperature. Cahill's model gives the conductivity of a glass, and Slack's formula a rough one for the crystal, with no scattering calculated and the anharmonicity guessed from Poisson's ratio. In our test on 51 measured crystals, with r²SCAN's elastic constants, Slack's was typically off by a factor of 2.6, either way. The ground state's own program gives the stresses. Our own scripts fit the elastic constants to them, and apply the published formulas."}, "values": {"longitudinal_sound_speed_of_a_polycrystal_in_km/s": 5.97, "shear_sound_speed_of_a_polycrystal_in_km/s": 3.26, "Debye_mean_of_the_sound_speeds_in_km/s": 3.61, "highest_sound_speed_in_any_direction_in_km/s": 6.35, "lowest_sound_speed_in_any_direction_in_km/s": 2.54, "acoustic_impedance_of_a_polycrystal_in_MRayl": 23.8, "Debye_temperature_from_the_elastic_constants_in_K": 389, "least_lattice_thermal_conductivity_at_300_K_by_Cahill's_model_in_W/(m_K)": 0.81, "lattice_thermal_conductivity_at_300_K_by_Slack's_formula_in_W/(m_K)": 7.5}, "structure": {"cell": {"a": 5.676, "c": 10.448}, "sites": [["Cd", "4a", 0, 0, 0], ["Si", "4b", 0, 0, 0.5], ["P", "8d", 0.2967, 0.25, 0.125]], "relaxed_in": "MS2", "starting_structure": "a calculated one from the Open Quantum Materials Database"}, "notes_on_the_results": {"notes": ["Sound, from the elastic constants by VASP's MS2: in a polycrystal 5.97 km/s lengthwise and 3.26 in shear, from a bulk modulus of 85.6 GPa, a shear modulus of 42.5 GPa and a density of 3.99 g/cm³. Its acoustic impedance is 23.8 MRayl.", "The three waves' speeds in km/s are 5.69, 3.79 and 3.71 along a; 5.30, 3.79 and 3.79 along c. Over all directions they range from 2.54 to 6.35.", "Debye temperature: 389 K, from a mean speed of 3.61 km/s, which is over the single crystal's directions and weights the slowest waves most.", "Cahill's model gives 0.81 W/(m K) at 300 K for the conductivity that its lattice would have as a glass, which is roughly the least that it could have.", "Slack's formula gives 7.5 W/(m K) at 300 K, for 8 atoms in the primitive cell and a Grüneisen parameter of 1.69, which is only guessed from Poisson's ratio, 0.29. No scattering of phonons was calculated."]}, "run_times": {"this_calculation": ["The learned potential PET-OMat, finite-difference Hessian to precondition DFT's relaxation, 5 runs (8 atoms): 9 to 15 s each on 4 vCPUs (AMD EPYC), summing to 64 s.", "VASP, MS2 relaxation in a fixed cell for the elastic constants, 4 runs (8 atoms, 5×5×5 k-mesh, 3 steps): 1.8 to 2.6 min each on 16 vCPUs (AMD EPYC), summing to 8.6 min.", "VASP, MS2 relaxation in a fixed cell for the elastic constants (8 atoms, 5×5×5 k-mesh, 1 step): 76 s on 4 vCPUs (Intel Xeon).", "Together these used 2.4 vCPU-hours."]}}